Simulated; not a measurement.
{"formula": "SrLa2Sn2", "space_group": "P4/mbm", "property": "orbital make-up of the electronic states", "method": {"name": "r²SCAN, with Löwdin's projections of the states", "program": "our DFT code", "known_error": "In our tests on 61 crystals, our DFT code and VASP agreed within 0.05 eV on a centre and 1 point on a share nine times in ten, but another choice of orbitals often changes a share by 10 to 60% of itself, and typically moves a centre by 0.1 eV, or by 0.3 for an early metal's d and 0.7 for a metal's p."}, "notes": ["Our DFT code projects the states on free atoms' orbitals, made orthogonal by Löwdin's method, and our own script averages over energy, so counts and shares are approximate.", "A shell's centre is the mean energy of the middle 80% of its filled states, over all its element's atoms, and its marks are the means around their 10% and 90% points. Its count includes its share of the bonds, so a formally empty shell has one too.", "Energies are from the Fermi level, and states are counted down to −12 eV, or −17 for La 5d, Sn 5s and Sn 5p. A shell may have gaps between its marks, so its centre is a mean and needn't be a level. Weight in a distant band can pull a mark far out, and the centre too.", "Densities of states are of both spins, and are converged to about 5%, except beside narrow peaks and in dips. Those at the Fermi level are averaged over about 0.1 eV, so beside a steep edge they take in its tail.", "The rest of the states lies in shells that aren't named, such as most elements' outer s, or in no orbital, as between the atoms. Most metals' empty p shells aren't projected on, so their neighbours' counts and shares take in part of that weight.", "The empty d shell of Sr is projected on for the shares, and not for the counts.", "The d shells of Sr and La are wide enough to take in part of the neighbours' states, so their weight in the filled states and at the Fermi level can be too high.", "The f shell of La is empty in the free atom, so its count is mixed in from other states, and its weight in the filled states and at the Fermi level depends much on the projection.", "These states are calculated without spin–orbit coupling, which would split Sn 5p."], "structure": {"cell": {"a": 9.061, "c": 4.215}, "sites": [["Sr", "2a", 0, 0, 0], ["La", "4h", 0.1327, 0.6327, 0.5], ["Sn", "4g", 0.333, 0.833, 0]], "relaxed_in": "r²SCAN", "starting_structure": "a calculated one from the Alexandria database"}, "values": {"filled_shells": {"La 5d": {"electrons_per_atom": 2.2, "centre_eV": -1.65, "lower_mark_eV": -5.4, "upper_mark_eV": -0.5}, "La 4f": {"electrons_per_atom": 0.1, "centre_eV": -0.95, "lower_mark_eV": -3.1, "upper_mark_eV": -0.2}, "Sn 5s": {"electrons_per_atom": 1.5, "centre_eV": -6.84, "lower_mark_eV": -7.3, "upper_mark_eV": -5.9}, "Sn 5p": {"electrons_per_atom": 3.2, "centre_eV": -1.46, "lower_mark_eV": -2.6, "upper_mark_eV": -0.5}}, "states_at_the_fermi_level_per_eV_per_atom": 0.37, "mean_states_per_eV_per_atom_in_ranges_from_the_fermi_level": {"−1.5 to 0 eV": 0.89, "−0.3 to 0 eV": 0.37, "0 to 0.3 eV": 0.91, "0 to 1.5 eV": 1.04}, "shares_at_the_fermi_level_percent": {"La 5d": 42, "Sn 5p": 24, "Sr 4d": 15, "La 4f": 6, "the rest": 12}, "states_at_the_fermi_level_per_eV_per_atom_of_its_element": {"Sr 4d": 0.29, "La 5d": 0.39, "La 4f": 0.054, "Sn 5s": 0.002, "Sn 5p": 0.23}}, "ground_state": {"method": "r²SCAN", "program": "our DFT code", "energy_above_hull_meV_per_atom": 105, "magnetic_order": "none"}, "notes_on_the_results": {"notes": ["Within 1.5 eV of the Fermi level the density of states, per eV and atom and averaged over about 0.1 eV, is highest (2.16) at the upper end of that range. Within 1.5 eV of the Fermi level it is lowest (0.31) at −0.05 eV."]}, "run_times": {"this_property": ["Our DFT code, r²SCAN single point with density of states, 2 runs (10 atoms, 144 k-points, 1,024-point k-mesh for the density of states): 26 to 43 s each on 16 vCPUs (Intel Xeon).", "Of these, the runs added for the analysis of the shells (methods run: r²SCAN) used 6.9 vCPU-minutes.", "Of these, the runs added for the analysis of the Fermi level (methods run: r²SCAN) used 11 vCPU-minutes.", "A calculation may also rest on runs that weren't added for it."]}}